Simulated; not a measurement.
{"formula": "Sr2Ca2BiSbO", "space_group": "I4mm", "property": "Seebeck coefficient against doping and temperature", "of": {"carriers": "electrons"}, "method": {"name": "Boltzmann equation at a constant relaxation time, on HSE06's bands with spin–orbit coupling, as our own script fitted them to its levels and r²SCAN's", "program": "The DFT code and BoltzTraP2 26.3.1", "known_error": "In our tests on 16 doped crystals with gaps under 1 eV in r²SCAN, it missed 66 measured coefficients by 20 μV/K in the median, and nine in ten by under 70. Our checks add no k-points between the lines that a note describes, so a value can occasionally be off by several times what they show, above all where many bands cross near an edge, as in a supercell."}, "notes": ["Each mass is that of one parabolic band with as many electrons and the same conductivity or Seebeck coefficient.", "The values without an axis are for grains of all orientations side by side.", "While one sign of carrier conducts, the coefficient depends on how the relaxation time changes with energy, and not on its length. The second set of values has scattering in proportion to the density of states, which in doped crystals missed measurements by more, nearly always falling short, and sometimes had the wrong sign.", "Doping only moves the Fermi level in the static crystal's bands, which is crude at 10²¹ per cm³. Phonon drag and polarons are left out, and whether the crystal can be so doped or so heated isn't calculated.", "The remaining notes are on the crystal's structure and ground state.", "Without spin–orbit coupling, the gap in r²SCAN+rVV10 of a compound of Pb, Bi or Po can be far wider than the real one, as it is in PbTe and Bi₂Te₃.", "With spin–orbit coupling a gap in r²SCAN+rVV10 is usually too narrow, so it needn't be nearer the real one than the gap without."], "caution": "Some of these results are doubtful; see the notes after them.", "structure": {"cell": {"a": 4.792, "c": 16.982}, "sites": [["Sr", "2a", 0, 0, 0], ["Sr", "2a", 0, 0, 0.3298], ["Ca", "4b", 0, 0.5, 0.1621], ["Bi", "2a", 0, 0, 0.798], ["Sb", "2a", 0, 0, 0.5299], ["O", "2a", 0, 0, 0.1606]], "relaxed_in": "r²SCAN+rVV10", "starting_structure": "a calculated one from the Open Quantum Materials Database"}, "values": {"net_doping_per_cm3": [1e+18, 1e+19, 1e+20, 1e+21], "seebeck_coefficient_microvolt_per_K": {"300 K": [-327, -147, -42, null], "600 K": [-420, -229, -83, null], "900 K": [-468, -285, -123, null]}, "seebeck_coefficient_with_scattering_by_density_of_states_microvolt_per_K": {"300 K": [-278, -104, -13, null], "600 K": [-363, -173, -32, null], "900 K": [-409, -220, -56, null]}, "seebeck_coefficient_by_axis_microvolt_per_K": {"a": {"300 K": [-327, -147, -42, null], "600 K": [-419, -228, -83, null], "900 K": [-468, -285, -124, null]}, "c": {"300 K": [-332, -153, -44, null], "600 K": [-426, -234, -77, null], "900 K": [-470, -283, -108, null]}}, "conductivity_over_relaxation_time_1e18_per_ohm_m_s": {"300 K": [0.13, 1.2, 9.3, null], "600 K": [0.11, 1.1, 8.8, null], "900 K": [0.1, 0.99, 8.2, null]}, "conductivity_over_relaxation_time_by_axis_1e18_per_ohm_m_s": {"a": {"300 K": [0.18, 1.7, 13, null], "600 K": [0.16, 1.5, 12, null], "900 K": [0.14, 1.4, 11, null]}, "c": {"300 K": [0.028, 0.28, 2.4, null], "600 K": [0.027, 0.26, 2.2, null], "900 K": [0.024, 0.24, 1.9, null]}}, "undoped_seebeck_coefficient_microvolt_per_K": {"600 K": -107, "900 K": -81}, "undoped_seebeck_coefficient_with_scattering_by_density_of_states_microvolt_per_K": {"600 K": -403, "900 K": -296}, "undoped_seebeck_coefficient_by_axis_microvolt_per_K": {"a": {"600 K": -90, "900 K": -74}, "c": {"600 K": -372, "900 K": -172}}, "undoped_conductivity_over_relaxation_time_1e18_per_ohm_m_s": {"600 K": 0.00052, "900 K": 0.017}, "undoped_conductivity_over_relaxation_time_by_axis_1e18_per_ohm_m_s": {"a": {"600 K": 0.00074, "900 K": 0.024}, "c": {"600 K": 9.8e-05, "900 K": 0.0036}}, "undoped_carriers_of_each_sign_per_cm3": {"600 K": 2600000000000000.0, "900 K": 9.9e+16}, "fermi_level_above_the_conduction_band_bottom_eV": {"300 K": [-0.03, 0.05, 0.24, null], "600 K": [-0.12, 0.01, 0.23, null], "900 K": [-0.24, -0.05, 0.2, null]}, "conductivity_mass_in_electron_masses": {"300 K": [0.22, 0.23, 0.3, null], "600 K": [0.25, 0.26, 0.32, null], "900 K": [0.28, 0.29, 0.34, null]}, "seebeck_mass_in_electron_masses": {"300 K": [0.27, 0.28, 0.3, null], "600 K": [0.28, 0.28, 0.31, null], "900 K": [0.3, 0.3, 0.33, null]}, "highest_power_factor_over_relaxation_time_1e10_W_per_m_K2_s": {"300 K": 2.6, "600 K": 6.9, "900 K": 15}, "doping_at_that_power_factor_per_cm3": {"300 K": 1e+19, "600 K": 3e+19, "900 K": 5e+20}, "seebeck_coefficient_at_that_power_factor_microvolt_per_K": {"300 K": -140, "600 K": -140, "900 K": -75}, "with_a_coefficient_of_at_least_100_microvolt_per_K": {"highest_power_factor_over_relaxation_time_1e10_W_per_m_K2_s": {"900 K": 12}, "doping_at_that_power_factor_per_cm3": {"900 K": 8e+19}, "seebeck_coefficient_at_that_power_factor_microvolt_per_K": {"900 K": -135}}, "gap_of_these_bands_eV": 0.9}, "ground_state": {"method": "r²SCAN+rVV10", "program": "dft", "energy_above_hull_meV_per_atom": 1, "magnetic_order": "none"}, "notes_on_the_results": {"notes": ["The bands are r²SCAN's, corrected by a fit to HSE06's own levels at 44 k-points. Near the edges the fit misses a point that is left out of it by about 2 meV, on average.", "The bands have a gap of 0.90 eV, against a gap of 0.72 eV in r²SCAN with spin–orbit coupling.", "Within 0.3 eV of their bottom, the conduction bands have minima at the zone-boundary point k = (0, 0, 1) (one valley). Here k is in the reciprocal axes of the conventional cell. Valleys with a barrier of under 15 meV between them count as one. Where two bands cross, the interpolation can make the crossing look like a valley.", "The sums count the calculated bands' states within 1.2 eV of the band edges, with BoltzTraP2's limit on the Fermi function's argument (fd._FD_XMAX) set to 60. For the second set, our script finds the mean squared velocity at each energy in bins of 0.005 meV, on up to eight randomly shifted k-meshes.", "BoltzTraP2 interpolated the bands from 170 k-points that symmetry leaves distinct, and misses further points near the edges by about 1 meV. The crystal's lattice planes lie up to 8.5 Å apart, so each k-point near a band edge was put on a line of 12 across the zone, at right angles to those planes. As a check, the sums were repeated with lines of half as many, and with a Fourier series that is smoother from one line to the next, each time with other random shifts. That changes the given tables of Seebeck coefficients and conductivities by 2% or less, with a coefficient's size taken as at least 86 μV/K and at most 500.", "The undoped crystal's own electrons and holes change the coefficient by 10 μV/K or more up to 10¹⁸ per cm³ at 900 K, and the second set's often at heavier doping and lower temperature too. Those values hang on the gap, and on giving electrons and holes the same relaxation time.", "The undoped values hang on the gap, and the coefficient above all on the assumption that electrons and holes have the same relaxation time. At 600 and 900 K they hold only for a perfect crystal, since a real one's defects can outnumber so few carriers. At 300 K so few carriers cross the gap that they aren't given.", "A null Seebeck coefficient at one doping is where the Fermi level would lie over 0.5 eV beyond the gap, which wasn't calculated.", "The highest power factor is sought among the dopings of 10¹⁷ to 10²¹ per cm³ that give the coefficient the carriers' own sign, and leave the Fermi level within 0.5 eV of the gap. At 900 K it is still rising at one of those limits. At 900 K its coefficient is under 100 μV/K in size, so the carriers' own conduction of heat would leave a poor thermoelectric."]}, "run_times": {"this_property": ["r²SCAN single point, 2 runs (7 atoms): 8 s (75 k-points) and 14 s (243 k-points) on 4 vCPUs (AMD EPYC).", "r²SCAN single point with band energies, 2 runs (7 atoms, 75 k-points): 10 s (bands at 6 k-points) and 20 s (bands at 39 k-points) on 4 vCPUs (AMD EPYC).", "r²SCAN+SOC single point with band energies, 3 runs (7 atoms, 75 k-points): from 23 s (bands at 30 k-points) to 24 s (bands at 43 k-points) on 16 vCPUs (Intel Xeon), summing to 70 s.", "r²SCAN+SOC single point with band energies, 2 runs (7 atoms, 75 k-points): 34 s (bands at 10 k-points) and 39 s (bands at 8 k-points) on 4 vCPUs (Intel Xeon).", "Gaussian-process model of a hybrid's correction to the bands, 3 runs: 1 s each on 4 vCPUs (AMD EPYC), summing to 3 s.", "HSE06+SOC single point with band energies, 2 runs (7 atoms, 32 k-points, light settings): 2.8 min (bands at 16 k-points) and 3.2 min (bands at 20 k-points) on 16 vCPUs (Intel Xeon).", "r²SCAN+SOC single point with band energies (7 atoms, 75 k-points, bands at 78 k-points): 72 s on 16 vCPUs (Intel Xeon).", "BoltzTraP2, band interpolation and Boltzmann transport, 3 runs (7 atoms, 12 bands): from 16 s to 31 s (both of those: 170 irreducible k-points) on 4 vCPUs (AMD EPYC), summing to 74 s.", "BoltzTraP2, band interpolation and search for valleys (7 atoms, 12 bands, 98 irreducible k-points): 11 s on 4 vCPUs (AMD EPYC).", "Together these used 2.5 vCPU-hours."]}}